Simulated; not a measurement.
{"formula": "Y2IrCu3Ge4", "space_group": "P-4m2", "property": "Mössbauer parameters", "of": {"nucleus": "193Ir"}, "method": {"name": "r²SCAN", "program": "dft", "known_error": "These runs use's own PAW data, which differ from the ground state's."}, "notes": ["Spin–orbit coupling is left out, which can move the gradients at and beside Ir. In our tests it moved some heavy elements' by next to nothing, and Bi's in Bi₂Se₃ by over half."], "structure": {"cell": {"a": 4.112, "c": 10.046}, "sites": [["Y", "2g", 0, 0.5, 0.2512], ["Ir", "1a", 0, 0, 0], ["Cu", "1b", 0.5, 0.5, 0], ["Cu", "2g", 0, 0.5, 0.6315], ["Ge", "1c", 0.5, 0.5, 0.5], ["Ge", "1d", 0, 0, 0.5], ["Ge", "2g", 0, 0.5, 0.8649]], "relaxed_in": "r²SCAN", "starting_structure": "a calculated one from the Alexandria database"}, "values": {"sites": {"Ir": {"isomer_shift_mm_per_s": -0.07, "quadrupole_splitting_mm_per_s": -2.69, "Vzz_1e21_V_per_m2": -17.4, "asymmetry": 0, "Vzz_axis": "along c"}}}, "ground_state": {"method": "r²SCAN", "program": "dft", "energy_above_hull_meV_per_atom": 75, "magnetic_order": "none"}, "notes_on_the_results": {"notes": ["The parameters are for atoms at rest. Velocities are for the γ ray of 73 keV. The splitting has the sign of eQVzz, for the ground level's tabulated quadrupole moment Q of +751 mb (Stone, IAEA, INDC(NDS)-0833, 2021).", "By Löwdin's projections in the DFT code, Ir's d orbitals hold 8.15 electrons, and dxy + dx²−y² − (dxz + dyz)/2 − dz² is −0.06, with z along the axis of Vzz. These counts move charge from anions to cations, so they compare only between sites with like neighbours, and to about 0.03 electron. A positive imbalance makes Vzz more positive, but uneven p orbitals, which aren't counted, often outweigh it.", "The isomer shift is against Ir metal, from the density at the nucleus by a straight line that is fitted to the measured shifts of 7 sites. So few sites make the known error itself unsure, and five of them are complex ions, which we calculated in salts of our own choice."]}, "run_times": {"this_property": ["r²SCAN single point with electric field gradients (10 atoms, 2,312 k-points): 2.9 min on 4 vCPUs (Intel Xeon).", "r²SCAN single point with electric field gradients on a coarser k-mesh as a check (10 atoms, 1,152 k-points): 2.1 min on 4 vCPUs (Intel Xeon).", "r²SCAN single point (10 atoms, 576 k-points): 69 s on 4 vCPUs (AMD EPYC).", "Together these used 25 vCPU-minutes."]}}